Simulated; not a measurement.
{"step": "WF3* → WF2* + F*", "face": "W(110)", "about": "Part of a network of reactions for the thermal atomic layer deposition of W on itself. The slab was cut from the crystal at rev-vdW-DF2's lattice (a = 3.172 Å), and is 6.7 Å thick, with its lowest 50% of atoms held. In rev-vdW-DF2's tests of this slab with Cl, CO and an adatom, a finer k-mesh than the energies' moved an energy of adsorption by up to 0.04 eV (2.1%), a wider cell (where the site was the same) by 0.010 eV (0.5%), and more held layers by 0.02 eV (0.8%), where the percentages are of those energies' mean size.", "method": "Plane-wave PAW DFT in our DFT code. rev-vdW-DF2 made the structures and vibrations, from starts that learned potentials proposed, and r²SCAN+rVV10, optB88-vdW and RPBE are single points on those structures. optB88-vdW is close kin to rev-vdW-DF2, so their agreement shows little, and RPBE has no dispersion, so it binds large fragments too weakly. A star marks what is adsorbed. Each fragment is alone in its cell on a clean face, where a film that grows is crowded and rough. Energies are electronic, with no zero-point energy unless they say so. The slab is W64, with its lowest 32 atoms held, in a cell of 1.14 nm² by 25 Å, with a dipole correction. Its k-mesh is 3×3 for structures and 3×3 for energies, which are extrapolated from a Gaussian smearing of 0.2 eV. Each energy had a search for lower electronic states. rev-vdW-DF2's also tested for a magnet, and the other methods have spin only where it found one. Wavenumbers are with the slab held still, so by the reduced mass the stretch of a bond to one of its atoms is too low, by up to about half where that atom is much the lighter. Reactants and products are each at their lowest found, and apart, from runs that aren't among those timed here. Atoms count as bonded within 1.22 times the sum of their covalent radii plus 0.1 Å, and hollows of different stacking aren't told apart.", "search": "The learned potential PET-MAD began 18 scans and 40 guesses with the bonds half made, and refined the lowest, which it also tried at 24 other places. Another learned potential climbed from 32 copies of the lowest tops. DFT tried 5 of the lowest paths, and a lower one may exist. Moves between sites and conformers are taken to be faster than the step. One calculator jumped between all these structures, which is the likely cause of any warning on its trajectory's energy.", "known_errors": ["Against 15 barriers of small molecules on Ru, Rh, Ir and NiAl, derived from measurements (three are those of functionals that match molecular beams, one of them RPBE), the mean absolute error was 0.41 eV (46% of the mean size) in rev-vdW-DF2, 0.50 (55%) in r²SCAN+rVV10, 0.35 (39%) in optB88-vdW and 0.16 (18%) in RPBE. On average rev-vdW-DF2 put the 7 from the gas 0.56 eV (77%) too low, the 5 splittings on the surface 0.29 eV (31%) too low and the 3 recombinations 0.28 eV (22%) too high. In rev-vdW-DF2, 29 differences between them of over 0.2 eV (0.87 on average) were 58% off, and 86% had the right sign. So rev-vdW-DF2 missed our pass mark (0.2 eV and 25%, with differences under 50% off and 85% right in sign). RPBE met it. Trends between faces are barely tested. No measured case had a halogen, a precursor or a large ligand, or was on Mo or a silicide.", "In all 26 whole reactions that were checked against tabulated enthalpies (of metal halides, carbonyls and RuO₄), all four methods put the way from the gaseous precursor to the film too far uphill, by a mean 1.6 to 1.9 eV a molecule (47% to 57% of the mean size). Their spread doesn't show this error, and how it's shared among the steps is unknown.", "A random 162 steps were searched again on PET-MAD alone, about three times as hard and from another seed. In rev-vdW-DF2 its top was over 0.1 eV lower (about 14% of a typical barrier) in 24, and that much higher in 11. Only 10 of the lower ones were converged saddles that lead to the products, and those were at most 0.5 eV lower.", "As a test of the program alone, VASP made r²SCAN+rVV10 single points on the same structures for 1099 steps of smaller fragments without spin. Its barriers differed from our DFT code's by a mean 0.004 eV (0.6% of their mean size), and by at most 0.03."], "outcome": "The top is a saddle that was converged on DFT's forces, with a negative curvature along its mode. DFT relaxations from its two sides gave the structures before and after it. Those could stop at 0.05 eV/Å, so either may be a shelf and no true minimum.", "top_above_the_reactants_eV": {"rev-vdW-DF2": 0.67, "r²SCAN+rVV10": 0.72, "optB88-vdW": 0.66, "RPBE": 0.59, "range": "0.13 eV, 20% of their mean size (0.06 eV without RPBE)"}, "reaction_energy_eV": {"rev-vdW-DF2": -0.03, "r²SCAN+rVV10": -0.02, "optB88-vdW": -0.03, "RPBE": 0.12, "range": "0.15 eV, of values near zero (0.01 eV without RPBE)", "signs": "too near zero to tell"}, "rates": {"about": "By transition-state theory, at kT/h over the highest in free energy of the top and the two sides, with no tunnelling, diffusion or count of equivalent paths. Where two fragments meet, a constant is per site, and is to be multiplied by both coverages. The adsorbate's atoms vibrate harmonically on a rigid slab, with imaginary modes and those under 50 cm⁻¹ raised to that, which understates the entropy of what is loosely bound.", "°C": [200, 300, 400], "forward": {"rev-vdW-DF2_zero_point_change_to_the_top_eV": -0.02, "rev-vdW-DF2_prefactor_over_the_top_at_300_°C_per_s": "1.2e+13", "log10_rate_constant_per_s": {"rev-vdW-DF2": [6.2, 7.4, 8.3], "r²SCAN+rVV10": [5.6, 6.9, 7.9], "optB88-vdW": [6.3, 7.5, 8.4], "RPBE": [7.0, 8.1, 8.8], "range": [1.4, 1.2, 0.9], "range_without_RPBE": [0.7, 0.6, 0.5]}}, "backward": {"rev-vdW-DF2_zero_point_change_to_the_top_eV": 0.0, "rev-vdW-DF2_prefactor_over_the_top_at_300_°C_per_s": "7.1e+12", "log10_rate_constant_per_s": {"rev-vdW-DF2": [5.5, 6.8, 7.7], "r²SCAN+rVV10": [5.0, 6.4, 7.3], "optB88-vdW": [5.5, 6.8, 7.7], "RPBE": [7.8, 8.7, 9.3], "range": [2.8, 2.3, 2.0], "range_without_RPBE": [0.5, 0.4, 0.4]}}}, "in_rev-vdW-DF2": {"apart": {"WF3*": "W to 4 W; F to 1 W (×2)", "WF2*": "W to 4 W; F to 1 W (×2)", "F*": "F to 2 W"}, "along_the_path": {"before": {"eV_against_the_top_on_the_structures_mesh": -0.67, "parting_W1–F2_Å": 2.02, "bonded": "W to 4 W; F to 1 W (×2)"}, "top": {"eV_against_the_top_on_the_structures_mesh": 0.0, "parting_W1–F2_Å": 2.92, "bonded": "W to 4 W; F to 1 W (×2)"}, "after": {"eV_against_the_top_on_the_structures_mesh": -0.47, "parting_W1–F2_Å": 3.89, "bonded": "W to 4 W; F to 3 W; F to 1 W"}}, "at_the_top": {"bonds_to_the_slab_Å": {"W1–W(s)": [2.57, 2.58, 2.88, 3.05], "F2–W(s)": [1.95], "F3–W(s)": [2.26]}, "own_bonds_Å": {"W1–F3": 1.94, "W1–F4": 1.89}, "bader_charge_e": -0.95, "bader_charges_e": {"W1": 1.01, "F2": -0.67, "F3": -0.67, "F4": -0.62}, "work_function_eV": {"clean": 5.02, "with_it": 5.38}, "d_band_centre_of_the_bonded_atoms_when_clean_eV": 0.0, "largest_move_of_a_slab_atom_Å": 0.16, "wavenumbers_cm-1": "125i 48 78 100 128 156 173 182 237 509 524 624", "structure_Å": "W1 0.00 0.00 2.05; F2 2.37 -1.70 2.04; F3 -1.58 1.11 2.32; F4 0.74 -0.47 3.72; W(s) -0.78 -1.43 0.05; W(s) -1.72 1.20 0.07; W(s) 1.95 -1.39 0.16; W(s) 1.07 1.20 0.05"}}, "run_times": ["a search for a fragment's poses with the learned potential PET-MAD (68 atoms): 320 s on 16 vCPUs (AMD EPYC).", "a search for a step's saddles with the learned potential PET-MAD (68 atoms): 728 s on 16 vCPUs (AMD EPYC).", "rev-vdW-DF2 search for a saddle and its ends in our DFT code, with the learned potential PET-MAD choosing the steps, 2 runs (68 atoms): 1,426 to 1,465 s each on 16 vCPUs (AMD EPYC, Intel Xeon).", "rev-vdW-DF2 relaxation of a slab in our DFT code (64 atoms): 78 s on 16 vCPUs (Intel Xeon).", "rev-vdW-DF2 single point on a slab in our DFT code, with a search for lower electronic states, 3 runs (64 to 68 atoms): 122 to 334 s each on 16 vCPUs (AMD EPYC, Intel Xeon).", "r²SCAN+rVV10 single point on a slab in our DFT code, with a search for lower electronic states, 2 runs (64 to 68 atoms): 151 to 605 s each on 16 vCPUs (AMD EPYC, Intel Xeon).", "optB88-vdW single point on a slab in our DFT code, with a search for lower electronic states, 2 runs (64 to 68 atoms): 45 to 50 s each on 16 vCPUs (AMD EPYC).", "RPBE single point on a slab in our DFT code, with a search for lower electronic states, 2 runs (64 to 68 atoms): 29 to 40 s each on 16 vCPUs (AMD EPYC).", "searches for saddles and their ends with a learned potential, and not DFT (68 atoms): 19 s on one shared H100.", "rev-vdW-DF2 force constants of an adsorbate by finite differences in our DFT code (68 atoms): 1,913 s on 16 vCPUs (Intel Xeon)."]}